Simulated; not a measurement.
{"formula": "Nb2V3W2", "space_group": "C2/m", "property": "optical response and colour of a metal", "method": {"name": "r²SCAN", "program": "dft", "known_error": "In our tests on 21 metals, its reflectance near 633 nm missed the measured one by 4 percentage points in the median, but by 19 to 28 in copper, TiN and AuAl₂, and in an earlier test by 38 in VN."}, "notes": ["The spectrum is that of independent particles, without local fields or spin–orbit coupling. The free electrons' damping isn't calculated, but taken as 0.1 eV. The transitions between bands are smeared by 0.1 eV, and their lifetimes, which would smooth peaks and dips, are left out.", "A reflectance is a flat surface's at normal incidence, and the colour is that of its mirror reflection in daylight. They and ε are means over polarisations. The film is free-standing and has that mean ε, and the sunlight is AM1.5G. The sphere is far smaller than the wavelength, and a value for a range is a mean over photon energy.", "The lowest plasmon is taken as the first energy at which ε₁ rises through zero with an ε₂ under 2, or under 5 if that zero is sharp. The strongest peak of energy loss can lie far higher. Over 8 eV ε₁ often grazes zero, so the plasmon can be many eV wide, and another zero could have counted. Its energy hasn't been tested against measurement."], "structure": {"cell": {"a": 18.229, "b": 4.315, "c": 2.747, "beta": 94.99}, "sites": [["Nb", "4i", 0.2885, 0, 0.8641], ["V", "2a", 0, 0, 0], ["V", "4i", 0.1356, 0, 0.424], ["W", "4i", 0.4316, 0, 0.2921]], "relaxed_in": "r²SCAN", "starting_structure": "a calculated one from the Alexandria database"}, "values": {"unscreened_plasma_energy_of_free_electrons_eV": 5.22, "least_unscreened_plasma_energy_over_polarisations_eV": 4.81, "polarisation_of_plasmon_and_onset": "in the direction in which the crystal conducts best", "lowest_plasmon_eV": 10.72, "interband_onset_eV": null, "reflectance_percent": {"450 nm": 56, "550 nm": 59, "633 nm": 60, "650 nm": 61}, "permittivity_at_633_nm": {"ε1": -3.3, "ε2": 26}, "interband_ε2": {"0.5 eV": 145, "0.75 eV": 66, "1 eV": 37, "1.25 eV": 27, "1.5 eV": 27, "2 eV": 26, "3 eV": 18, "5 eV": 17}, "plasmonic_quality_−ε1/ε2_at_633_nm": 0.13, "colour_CIELAB": {"L*": 81, "a*": 0, "b*": 3, "C*": 3}, "sunlight_absorbed_by_an_opaque_piece_percent": 33, "daylight_through_a_10_nm_film_percent": 17, "width_of_hyperbolic_range_eV": 0.0, "absorption_of_a_small_sphere_in_water_um2_per_um3": {"400 to 700 nm": 12, "700 to 1350 nm": 4.1}, "mean_interband_ε2_from_800_to_2500_nm": 51}, "ground_state": {"method": "r²SCAN", "program": "dft", "energy_above_hull_meV_per_atom": 87, "magnetic_order": "none"}, "notes_on_the_results": {"notes": ["The free electrons' plasma energy is 5.22 eV (5.8 at 15° from c, 5.0 at 10° from a and 4.8 along b). The plasmon is given for light polarised in the direction in which the crystal conducts best. That polarisation's ε₁ first rises through zero at 3.18 eV, but with an ε₂ of 16 that is too damped to count as a plasmon. The lowest zero that is sharp, or has little loss, is the plasmon at 10.72 eV.", "Up to 8 eV, the mean ε₂ of the transitions between bands has a local peak of 22 at 4.4 eV. For light polarised in the direction in which the crystal conducts best, the ε₂ of the transitions between bands is already over 1 at 0.3 eV, the lowest energy that is looked at, so no onset is given. A clear window, in which it stays under 1 just above the plasmon, is looked for only where the plasmon lies under 5 eV.", "At 633 nm, depending on the polarisation, the reflectance runs from 58 to 62%, a contrast of 4 points.", "The absorption of a small sphere of it in water has no strong, clear peak between 0.5 and 5 eV, but rises to 27 μm² per μm³ by 5 eV. The sphere's plasmon needs ε₁ near −3.5 and a small ε₂.", "From 3.73 eV to 4.44 eV, ε₁ is negative for one polarisation and positive for another, and that is the widest of several such stretches. But to count as hyperbolic it has to be larger in size than ε₂ in both, and no such range is 0.05 eV wide. Within that stretch it comes nearest at 4.28 eV, where ε is −4.7 + 24i along b and 1.8 + 19i at 24° from c."]}, "run_times": {"this_property": ["r²SCAN single point with independent-particle optics (7 atoms, 576 k-points, 288-point k-mesh for the optics, 117 bands, k·p interpolation between the k-points): 3.5 min on 4 vCPUs (Intel Xeon)."]}}